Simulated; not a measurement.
{"formula": "Ca2TiSiO6", "space_group": "Fm-3m", "property": "infrared spectrum", "method": {"name": "r²SCAN, from the harmonic vibrations at Γ and the Born charges", "program": "dft", "known_error": "In our tests of r²SCAN on 200 measured infrared and Raman lines of 41 crystals, half of the frequencies were within 1.6% and nine in ten within 7%, soft ones worst, but no intensity was compared with a measurement."}, "notes": ["By symmetry, the optical modes are A1g + Eg + 2T2g, seen in Raman spectra alone; 4T1u, seen in infrared spectra alone; and T1g + T2u, seen in neither.", "Only a few kinds of bond are examined in naming a mode's motion, so it may also stretch others.", "The lines are at their harmonic, transverse frequencies, and a negative one is imaginary. Stability away from Γ wasn't calculated. Intensities are areas, averaged over directions and for a mole of the formula as it's written. A relative one has the largest as 100, and is null where symmetry forbids the line. Only the main shares of the kinetic energy are given.", "The remaining notes are on the crystal's structure and ground state.", "The measured crystal that matches it was made under high pressure, and may be only metastable at normal pressure.", "The gap in r²SCAN is typically 20 to 30% too narrow, by our tests."], "caution": "Some of these results are doubtful; see the notes after them.", "values": {"infrared_active_lines": 4, "strongest_line_cm-1": null, "as_calculated_for_the_unstable_structure": {"strongest_line_cm-1": 322, "its_intensity_km_per_mol": 6337, "total_intensity_km_per_mol": 14531, "highest_polar_longitudinal_frequency_cm-1": 879, "lines": [{"frequency_cm-1": -154, "symmetry": "T1g", "relative_intensity": null, "raman_active": false, "kinetic_energy": "O 100%"}, {"frequency_cm-1": 152, "symmetry": "T1u", "relative_intensity": 63, "raman_active": false, "kinetic_energy": "Ca 62%, O 36%"}, {"frequency_cm-1": 181, "symmetry": "T2g", "relative_intensity": null, "raman_active": true, "kinetic_energy": "Ca 99%"}, {"frequency_cm-1": 307, "symmetry": "T2u", "relative_intensity": null, "raman_active": false, "kinetic_energy": "O 100%"}, {"frequency_cm-1": 322, "symmetry": "T1u", "relative_intensity": 100, "raman_active": false, "kinetic_energy": "Ti 58%, O 26%"}, {"frequency_cm-1": 518, "symmetry": "T2g", "relative_intensity": null, "raman_active": true, "kinetic_energy": "O 99%"}, {"frequency_cm-1": 548, "symmetry": "Eg", "relative_intensity": null, "raman_active": true, "kinetic_energy": "O 100%", "motion": "stretches Si–O"}, {"frequency_cm-1": 557, "symmetry": "T1u", "relative_intensity": 22, "raman_active": false, "kinetic_energy": "Si 77%, Ti 21%", "motion": "stretches Si–O"}, {"frequency_cm-1": 701, "symmetry": "T1u", "relative_intensity": 45, "raman_active": false, "kinetic_energy": "O 98%", "motion": "stretches Si–O"}, {"frequency_cm-1": 911, "symmetry": "A1g", "relative_intensity": null, "raman_active": true, "kinetic_energy": "O 100%", "motion": "stretches Si–O"}]}}, "structure": {"cell": {"a": 7.413}, "sites": [["Ca", "8c", 0.25, 0.25, 0.25], ["Ti", "4a", 0, 0, 0], ["Si", "4b", 0.5, 0.5, 0.5], ["O", "24e", 0.2605, 0, 0]], "relaxed_in": "r²SCAN", "starting_structure": "a measured one from the Crystallography Open Database"}, "ground_state": {"method": "r²SCAN", "program": "dft", "energy_above_hull_meV_per_atom": 82, "magnetic_order": "none"}, "notes_on_the_results": {"notes": ["No line or strength counts as a value, since the structure is unstable.", "The Born charges, as means over directions and each element's atoms, are 2.54 for Ca, 5.68 for Ti, 5.19 for Si and −2.66 for O. A line's dipole needn't follow from the mean Born charges, since their principal values run from −4.04 to −1.97 for O. A flat surface's strongest phonon polariton, at which the permittivity is −1, lies at 835 cm⁻¹.", "An imaginary frequency means that in r²SCAN the crystal would distort along that vibration. Moving the atoms along the vibration at 154i cm⁻¹ would lower the space group to I4/m, R-3 or C2/m, or further, depending on how its components are combined."]}, "run_times": {"this_property": ["r²SCAN DFPT Γ-point phonons, permittivity and Born charges with their ground state (10 atoms, 5×5×5 k-mesh, further k-points of its own for the field's response): 22 s on 4 vCPUs (AMD EPYC)."]}}